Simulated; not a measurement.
{"formula": "RbZnP3O9", "space_group": "R32", "property": "large polarons", "method": {"name": "r²SCAN, by Fröhlich's model and Feynman's solution of it, from the band masses, the Born charges and the vibrations at Γ", "program": "dft", "known_error": "In our tests on six simple semiconductors and halides, the electrons' coupling lay within 20% of the value that follows from measurements in five (listed by Devreese, arXiv:cond-mat/0004497) and was half of it in CuCl (whose measured phonon we took from memory), and holes, edges of d or f bands and compounds of Pb, Bi or Po weren't tested."}, "notes": ["Masses are in electron masses, at the polar phonons' energy from each band edge, and α is the Fröhlich coupling. The model leaves out short-range forces, which can trap a carrier whatever its α.", "Here k is in the reciprocal vectors of the cell that is given.", "The remaining notes are on the crystal's structure and ground state.", "The gap in r²SCAN is typically 20 to 30% too narrow, by our tests."], "caution": "Some of these results are doubtful; see the notes after them.", "structure": {"cell": {"a": 10.273, "c": 7.351}, "sites": [["Rb", "3a", 0, 0, 0], ["Zn", "3b", 0, 0, 0.5], ["P", "9d", 0.4298, 0, 0], ["O", "9e", 0.3422, 0, 0.5], ["O", "18f", 0.0921, 0.9033, 0.3342]], "relaxed_in": "r²SCAN", "starting_structure": "a calculated one from the Materials Cloud three-dimensional crystals database, as copied in the data set Massive Atomic Diversity"}, "values": {"electron_frohlich_coupling": null, "electron_polaron_binding_meV": null, "electron_polaron_mass_m_e": null, "hole_frohlich_coupling": null, "hole_polaron_binding_meV": null, "hole_polaron_mass_m_e": null, "mean_longitudinal_polar_phonon_meV": null}, "ground_state": {"method": "r²SCAN", "program": "dft", "energy_above_hull_meV_per_atom": 8, "magnetic_order": "none"}, "notes_on_the_results": {"notes": ["A vibration at Γ is imaginary, at 81i cm⁻¹, so the crystal would distort. That vibration's kinetic energy is 91% O.", "ε∞ is 2.27. What follows is for the undistorted crystal, and leaves out any vibration that stays imaginary with the long wave's own field. By the others, 1/ε∞ − 1/ε₀, as a mean over directions, is 0.266. The longitudinal polar modes that screen most lie between 7 and 162 meV. One mean stands for them only roughly. Of all this, only ε∞ counts as a value.", "Electrons, at Γ: the conductivity mass is 0.53, and α uses ⟨√m⟩² = 0.53. Summed over the polar modes, α is 3.99, and with a mean phonon of 43 meV the length √(ħ/2mω) is 13.0 Å. The polaron is bound by 180 meV, and its mass is 1.3. None of these numbers for the electrons counts as a value, since the crystal would distort.", "Holes, at the zone-boundary point k = (0.5, 0.5, 0): the conductivity mass is 4.0, and α uses ⟨√m⟩² = 5.2. Summed over the polar modes, α is 12.43, and with a mean phonon of 43 meV the length √(ħ/2mω) is 4.1 Å. The polaron is bound by 832 meV, and its mass is 4800. With the band's anisotropy, the coupling is taken to add to the polaron's mass as α = 16.47 would in a round band. By direction and band, the masses run from about 2.1 to 24 or more, so one mass stands for them only roughly. The polaron's binding and mass are unsure, since so strongly coupled a carrier may well trap itself and hop, which a large polaron's model doesn't describe. None of these numbers for the holes counts as a value, since the crystal would distort.", "The remaining notes are on the crystal's structure and ground state.", "The crystal lies 8 meV per atom above another structure of this formula, one from OQMD in space group R3."]}, "run_times": {"this_property": ["r²SCAN DFPT Γ-point phonons, permittivity and Born charges with their ground state (14 atoms, 54 k-points, further k-points of its own for the field's response): 28 s on 16 vCPUs (AMD EPYC).", "r²SCAN single point with band energies (14 atoms, 54 k-points, bands at 56 k-points): 25 s on 4 vCPUs (AMD EPYC).", "r²SCAN single point with band energies (14 atoms, 54 k-points, bands at 105 k-points): 14 s on 16 vCPUs (AMD EPYC).", "Together these used 13 vCPU-minutes."]}}